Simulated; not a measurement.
{"formula": "C6H15BrN3NaO3", "space_group": "P31c", "property": "large polarons", "method": {"name": "r²SCAN+rVV10, by Fröhlich's model and Feynman's solution of it, from the band masses, the Born charges and the vibrations at Γ, with the response to a field in r²SCAN", "program": "dft", "known_error": "In our tests on six simple semiconductors and halides, the electrons' coupling lay within 20% of the value that follows from measurements in five (listed by Devreese, arXiv:cond-mat/0004497) and was half of it in CuCl (whose measured phonon we took from memory), and holes, edges of d or f bands and compounds of Pb, Bi or Po weren't tested."}, "notes": ["Spin–orbit coupling is left out. Where an edge is made of the levels of Br, other than s levels, it can change that carrier's mass severalfold, and the other values change with the mass.", "Masses are in electron masses, at the polar phonons' energy from each band edge, and α is the Fröhlich coupling. The model leaves out short-range forces, which can trap a carrier whatever its α.", "Here k is in the reciprocal vectors of the cell that is given.", "The remaining notes are on the crystal's structure and ground state.", "The gap in r²SCAN+rVV10 is typically 20 to 30% too narrow, by our tests."], "structure": {"cell": {"a": 7.984, "c": 8.732}, "sites": [["Na", "2b", "1/3", "2/3", -0.0035], ["C", "6c", 0.1402, 0.4986, 0.4018], ["C", "6c", 0.1619, 0.6909, 0.3509], ["O", "6c", 0.1317, 0.6867, 0.1893], ["N", "6c", 0.0505, 0.3904, 0.8583], ["H", "6c", 0.0565, 0.2695, 0.886], ["H", "6c", 0.0601, 0.4, 0.7422], ["H", "6c", 0.0493, 0.708, 0.4087], ["H", "6c", 0.0913, 0.781, 0.166], ["H", "6c", 0.1461, 0.5043, 0.5274], ["Br", "2a", 0, 0, 0.1014]], "relaxed_in": "r²SCAN+rVV10", "starting_structure": "a measured one from the Crystallography Open Database"}, "values": {"electron_frohlich_coupling": 2.05, "electron_polaron_binding_meV": 79, "electron_polaron_mass_m_e": 0.85, "hole_frohlich_coupling": null, "hole_polaron_binding_meV": null, "hole_polaron_mass_m_e": null, "mean_longitudinal_polar_phonon_meV": 38}, "ground_state": {"method": "r²SCAN+rVV10", "program": "dft", "energy_above_hull_meV_per_atom": 130, "magnetic_order": "none"}, "notes_on_the_results": {"notes": ["ε∞ is 2.69 and ε₀ is 4.09, and 1/ε∞ − 1/ε₀, as a mean over directions, is 0.128. The longitudinal polar modes that screen most lie between 12 and 125 meV. One mean stands for them only roughly.", "Electrons, at Γ: the conductivity mass is 0.57, and α uses ⟨√m⟩² = 0.57. Summed over the polar modes, α is 2.05, and with a mean phonon of 37 meV the length √(ħ/2mω) is 13.4 Å. The polaron is bound by 78.8 meV, and its mass is 0.85.", "Holes, at M: the conductivity mass is 16, and α uses ⟨√m⟩² = 10. Summed over the polar modes, α is 8.54, and with a mean phonon of 37 meV the length √(ħ/2mω) is 3.2 Å. The polaron is bound by 399 meV, and its mass is 770. By direction and band, the masses run from about 5.2 to 29 or more, so one mass stands for them only roughly. The polaron's binding and mass are unsure, since so strongly coupled a carrier may well trap itself and hop, which a large polaron's model doesn't describe. Many carriers would lie further from the edge than the band was followed, so the conductivity mass and the polaron's mass are rough. None of these numbers for the holes counts as a value, since in some directions their band turns back short of the energy at which its mass is fitted, so that the fitted masses jump from one direction to the next, and since in r²SCAN+rVV10 another valley at a point near k = (0.34, 0.17, 0.49), or a flat stretch of the band, lies within 0.05 eV of their edge, and the model leaves that out.", "Each band within 0.12 eV of an edge is calculated out to 0.4 Å⁻¹ from it, and interpolated smoothly between the calculated directions. The conductivity mass is from the carriers' mean squared speed in those bands, by Boltzmann's weights. Their kT is set to two fifths of the phonons' energy, so that a parabolic band's current would be carried at that energy.", "For the coupling and the range of masses, a band is taken as a parabola in each direction, which understates α and the polaron's mass where it flattens further out. Where it doesn't reach the phonons' energy, the parabola is fitted where it comes nearest to that, and is rough. In the coupling, a split-off band counts by its Boltzmann factor at 300 K, or is left out if it's over 0.04 eV away and flat in some direction. A polaron's mass is the conductivity mass times the factor that Feynman's whole solution gives for the ellipsoid that best fits its band."]}, "run_times": {"this_property": ["r²SCAN+rVV10 finite-difference Γ-point phonons with their ground state (58 atoms, 3×3×3 k-mesh): 5.7 min on 16 vCPUs (AMD EPYC).", "r²SCAN DFPT permittivity and Born charges with their ground state (58 atoms, 3×3×3 k-mesh, further k-points of its own for the field's response): 21 s on 16 vCPUs (AMD EPYC).", "r²SCAN+rVV10 single point with band energies, 4 runs (58 atoms, 3×3×3 k-mesh): from 14 s (bands at 19 k-points) to 44 s (bands at 98 k-points) on 16 vCPUs (AMD EPYC), summing to 99 s.", "Together these used 2.1 vCPU-hours."]}}